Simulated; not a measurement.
{"formula": "Sr2CaZn4Ga3", "space_group": "P-4m2", "property": "electric field gradients and quadrupole couplings", "method": {"name": "r²SCAN", "program": "dft", "known_error": "In our tests on 74 crystals, 83 quadrupole couplings of various elements lay typically 10% from the measured ones, and within 25% four times in five, though small ones can be far off."}, "notes": ["The gradients are for atoms at rest. Vzz is the tensor's principal value of largest size. A coupling is the size of eQVzz/h, for the isotope's tabulated quadrupole moment Q (Stone, IAEA, INDC(NDS)-0833, 2021). A site's number counts its element's sites in the structure's order.", "At Sr, Ca, Zn1, Zn2 and Zn3, a coarser mesh of k-points may change the gradient by up to a quarter, or by 0.04 × 10²¹ V/m² where it is small."], "caution": "Some of these results are doubtful; see the notes after them.", "structure": {"cell": {"a": 4.414, "c": 11.569}, "sites": [["Sr", "2g", 0, 0.5, 0.2784], ["Ca", "1a", 0, 0, 0], ["Zn", "1c", 0.5, 0.5, 0.5], ["Zn", "1d", 0, 0, 0.5], ["Zn", "2g", 0, 0.5, 0.839], ["Ga", "1b", 0.5, 0.5, 0], ["Ga", "2g", 0, 0.5, 0.6212]], "relaxed_in": "r²SCAN", "starting_structure": "a calculated one from the Alexandria database"}, "values": {"sites": {"Sr": {"Vzz_1e21_V_per_m2": 3.02, "asymmetry": 0.63, "isotope": "87Sr", "quadrupole_coupling_size_MHz": 22.3, "highest_NQR_line_MHz": 3.59}, "Ca": {"Vzz_1e21_V_per_m2": 2.51, "asymmetry": 0.0, "isotope": "43Ca", "quadrupole_coupling_size_MHz": 2.47, "highest_NQR_line_MHz": 0.53}, "Zn1": {"Vzz_1e21_V_per_m2": -2.75, "asymmetry": 0.0, "isotope": "67Zn", "quadrupole_coupling_size_MHz": 8.12, "highest_NQR_line_MHz": 2.44}, "Zn2": {"Vzz_1e21_V_per_m2": -1.02, "asymmetry": 0.0, "isotope": "67Zn", "quadrupole_coupling_size_MHz": 3.0, "highest_NQR_line_MHz": 0.901}, "Zn3": {"Vzz_1e21_V_per_m2": -5.17, "asymmetry": 0.91, "isotope": "67Zn", "quadrupole_coupling_size_MHz": 15.2, "highest_NQR_line_MHz": 4.09}, "Ga1": {"Vzz_1e21_V_per_m2": 1.2, "asymmetry": 0.0, "Vzz_axis": "along c", "isotope": "69Ga", "quadrupole_coupling_size_MHz": 4.97, "highest_NQR_line_MHz": 2.48}, "Ga2": {"Vzz_1e21_V_per_m2": 1.02, "asymmetry": 0.45, "Vzz_axis": "along c (towards a neighbouring Zn)", "isotope": "69Ga", "quadrupole_coupling_size_MHz": 4.22, "highest_NQR_line_MHz": 2.18}}}, "ground_state": {"method": "r²SCAN", "program": "dft", "energy_above_hull_meV_per_atom": 100, "magnetic_order": "none"}, "notes_on_the_results": {"notes": ["At Ga1, a coarser mesh of k-points changes the gradient by 10%.", "At Ga2, a coarser mesh of k-points changes the gradient by 6%.", "By Löwdin's projections, Ga1's p orbital along the axis of Vzz holds 0.97 electrons, and the two across it 0.94 each on average; Ga2's p orbital along the axis of Vzz holds 1.01 electrons, and the two across it 1.03 each on average. These counts move charge from anions to cations, so they compare only between sites with like neighbours, and to about 0.03 electron. In our tests an imbalance of under 0.2 electron followed the gradient poorly.", "Where the asymmetry is near 1, Vzz's sign and axis say little."]}, "run_times": {"this_property": ["r²SCAN single point with electric field gradients (10 atoms, 1,690 k-points): 17 s on 16 vCPUs (AMD EPYC).", "r²SCAN single point with electric field gradients (10 atoms, 800 k-points): 78 s on 4 vCPUs (Intel Xeon).", "r²SCAN single point (10 atoms, 384 k-points): 62 s on 4 vCPUs (Intel Xeon).", "Together these used 14 vCPU-minutes."]}}